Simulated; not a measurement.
{"material": "amorphous Al₇₇Y₂₃ oxide", "nominal_atomic_percent": {"Al": 30.8, "O": 60.0, "Y": 9.2}, "how_its_cells_were_made": "The learned potential PET-MAD-S 1.6 cooled 6 melts of about 100 atoms (starting temperature 3400 to 4100 K) at 76 to 90 K/ps, with its pressure corrected to DFT's, to 45% of their starting temperature, and then to 300 K in a few ps. VASP, in r²SCAN+rVV10 without spin, then relaxed each glass's atoms and volume at 0 K. Springs kept the hot anions from pairing. So fast a quench leaves more disorder than a real glass has, and the composition may really crystallise or unmix.", "cell": "Number 6 of 6. One cell's values scatter about the glass's.", "atoms_in_the_cell": {"Al": 31, "O": 60, "Y": 9}, "structure": {"method": "A learned potential's quench, last relaxed in r²SCAN+rVV10 by our DFT code.", "cubic_cell_side_angstrom": 10.533, "positions_angstrom": {"Al": [[8.16, 4.5, 2.25], [0.24, 3.72, 6.85], [3.43, 4.05, 0.37], [0.35, 7.67, 2.83], [8.74, 8.76, 8.44], [2.13, 6.1, 9.14], [2.47, 9.43, 4.83], [6.55, 3.04, 7.52], [7.18, 0.91, 3.5], [3.87, 6.46, 4.47], [4.05, 0.0, 0.08], [1.84, 10.49, 2.37], [9.07, 6.15, 6.86], [9.33, 1.43, 8.39], [10.46, 7.35, 10.37], [0.86, 4.59, 1.88], [7.74, 7.27, 1.19], [8.21, 3.93, 5.11], [6.04, 9.95, 1.65], [1.59, 1.15, 6.46], [4.49, 5.46, 7.14], [3.86, 3.08, 8.17], [1.47, 6.67, 6.19], [2.32, 3.88, 4.59], [5.5, 5.39, 2.01], [6.54, 10.05, 8.49], [5.48, 8.27, 6.12], [5.47, 3.72, 4.48], [8.08, 7.05, 4.24], [4.57, 1.15, 3.3], [4.09, 0.44, 7.5]], "O": [[4.74, 1.03, 1.49], [7.47, 8.95, 1.39], [3.02, 4.64, 7.8], [2.62, 1.83, 7.81], [3.4, 10.19, 8.97], [8.19, 6.34, 2.61], [2.3, 5.7, 4.94], [3.42, 5.72, 10.32], [9.87, 1.23, 10.08], [0.0, 3.04, 8.43], [4.78, 3.93, 1.41], [6.9, 7.95, 5.13], [1.79, 8.78, 3.05], [1.23, 8.37, 5.77], [1.14, 3.69, 3.34], [1.76, 3.64, 0.67], [6.69, 3.5, 5.85], [10.13, 8.89, 9.42], [8.15, 5.34, 8.07], [5.1, 1.94, 7.46], [5.83, 10.25, 3.4], [2.33, 7.05, 7.66], [7.81, 2.5, 8.61], [5.8, 0.34, 9.83], [5.47, 9.82, 7.08], [8.46, 5.67, 5.28], [9.26, 7.87, 7.04], [6.12, 6.55, 0.84], [8.57, 3.33, 3.51], [3.94, 8.12, 5.1], [0.28, 0.49, 7.55], [0.25, 0.66, 2.31], [0.85, 0.35, 5.0], [10.15, 8.24, 1.37], [6.44, 4.73, 3.32], [5.25, 7.01, 7.42], [8.67, 6.71, 10.33], [9.41, 3.05, 6.0], [2.88, 10.37, 6.35], [7.39, 4.12, 0.66], [5.48, 4.34, 8.2], [1.79, 7.76, 10.08], [3.85, 2.69, 9.87], [4.78, 5.26, 5.41], [4.61, 9.08, 0.95], [0.21, 5.5, 6.67], [1.25, 6.29, 2.17], [0.44, 5.77, 9.57], [7.43, 0.95, 1.7], [7.1, 8.44, 8.93], [5.98, 2.12, 3.81], [3.07, 0.28, 3.62], [8.25, 10.46, 7.96], [4.18, 6.31, 2.79], [3.81, 3.07, 4.23], [2.33, 0.21, 0.69], [9.65, 7.92, 4.09], [8.61, 0.52, 4.37], [9.76, 4.42, 1.43], [1.44, 2.9, 5.81]], "Y": [[9.7, 9.59, 5.55], [10.31, 2.02, 3.97], [1.47, 1.83, 9.87], [9.28, 10.3, 1.02], [1.63, 9.08, 8.26], [9.22, 4.35, 9.82], [3.14, 7.51, 1.26], [6.52, 6.32, 9.19], [6.15, 2.36, 0.39]]}}, "density": {"method": "The volume that VASP's r²SCAN+rVV10 gave after the learned potential's quench.", "known_error": "It was 4% from the measured density (root mean square) in 45 oxide glasses and dense films.", "g_per_cm3": 3.69}, "thermal_conductivity": {"method": "Calculated by the harmonic theory of Allen and Feldman, in r²SCAN+rVV10 without spin, by our plane-wave PAW DFT code. That relaxed the cell's atoms again at its volume, to 0.003 eV/Å, and found its force constants by perturbation theory, at 500 eV and Γ. They were interpolated to 4×4×4 wavevectors, with the long-ranged forces of the Born charges. A mode's diffusivity sums its couplings to the others by the heat flux, and we gave that sum's delta function a Gaussian's standard deviation of 1.4 meV, which is four spacings of the lower half of the modes. The modes have Bose–Einstein statistics, and the structure is frozen at every temperature. Anharmonicity, the long free paths of sound waves, any electrons' heat and a film's interfaces are left out.", "known_error": "It usually reads low, and it failed its check on films. For about 55 bulk oxide glasses at room temperature, it gave a median 0.8 of the measured value, and 0.65 to 1.1 for eight in ten. About a quarter of those were measured as diffusivities, which we multiplied by our own heat capacities. For 19 oxide and nitride films the median was 0.8 too, but that range was 0.5 to 1.6, and it predicted the changes between one laboratory's films no better than assuming none. In–Zn and In–Ga–Zn oxides read 0.45 to 0.75, and no oxide of Hf or Zr could be checked. Other temperatures are nearly unchecked, and the cold values can be much lower still, as Si₃N₄'s was at 100 K.", "at_300_k_w_per_m_k": 1.17, "along_x_y_and_z_at_300_k_w_per_m_k": [1.25, 1.14, 1.12], "by_temperature_w_per_m_k": {"100 K": 0.492, "150 K": 0.743, "200 K": 0.931, "250 K": 1.07, "300 K": 1.17, "400 K": 1.3, "500 K": 1.37, "600 K": 1.42}}, "dielectric_response": {"method": "Perturbation theory in r²SCAN+rVV10 by our DFT code, on a shifted 2×2×2 mesh, with the ions' part from the harmonic modes at Γ. One soft mode can dominate that part in a cell.", "known_error": "These weren't themselves checked against measurements. In 356 oxide cells both constants were a median 2% above those of a method in VASP, whose static constant erred by about 25% against measured oxides. That one was 1.6 to 1.8 times too high for five of nine films with much La or Zr, and only 0.4 to 0.6 of the four highest measured constants, those of Nb₂O₅, SrTa₂O₆, LaLuO₃ and a bismuth borate.", "electronic_dielectric_constant": 3.07, "static_dielectric_constant": 11.7, "mean_born_charges_e": {"Al": 2.74, "O": -1.96, "Y": 3.61}}, "run_times": ["r²SCAN+rVV10 relaxation, perturbation theory with a field and Allen–Feldman sums in our DFT code (100 atoms): 363 s on 16 vCPUs (AMD EPYC)."]}